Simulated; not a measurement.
{"formula": "FeCo2Zn", "space_group": "P4/mmm", "property": "magnetic ground state among collinear orders", "method": {"name": "r²SCAN", "program": "dft", "known_error": "On metals of V to Ni other than oxides and halides in our tests, it told rightly whether a magnet has a net moment or is an antiferromagnet in 82 of 96, made strong magnets' net moments 14% too large on average, and gave moments to 13 of 22 that have no magnetic order. Its competing phases and elements may have used any of our builds. Put on one zero, their energies agreed within 0.13 meV per atom in nine of ten, but about one magnetic run in fifty ended in another state."}, "notes": ["The moments are spins alone, and a site's is that within a sphere whose radius is about 0.4 of its atom's shortest bond.", "Moments that are too large can reverse the polarisation's sign, as they do in iron.", "r²SCAN puts the magnetic metals Cr, Fe and Co too low in energy beside many of their compounds, so one that has been made can seem unstable, most of all where that element is among its competing phases.", "In our tests r²SCAN made most magnetic metals' net moments too large, a few by over half. A weak moment can be several times too large, and even a large one may not be real."], "caution": "Some of these results are doubtful; see the notes after them.", "structure": {"cell": {"a": 3.93, "c": 3}, "sites": [["Fe", "1a", 0, 0, 0], ["Co", "2e", 0, 0.5, 0.5], ["Zn", "1c", 0.5, 0.5, 0]], "relaxed_in": "r²SCAN", "starting_structure": "a calculated one from the Alexandria database"}, "values": {"magnetic_order": "ferromagnetic", "kind_of_order_is_decided_in_this_method": true, "net_moment_μB_per_formula_unit": 6.15, "magnetisation_T": 1.55, "site_moments_μB": {"Fe": 3.02, "Co": 1.79, "Zn": -0.07}, "spin_polarisation_at_fermi_level_percent": -35, "list_of_orders": [{"order": "parallel spins", "energy_meV_per_magnetic_atom": 0}, {"order": "spins opposed in 1/4 of the Co–Fe pairs at 2.47 Å and half of the Co–Co pairs at 2.78 Å", "energy_meV_per_magnetic_atom": 130}, {"order": "spins opposed in 1/4 of the Co–Fe pairs at 2.47 Å and 1/4 of the Co–Co pairs at 2.78 Å", "energy_meV_per_magnetic_atom": 162}]}, "ground_state": {"method": "r²SCAN", "program": "dft", "energy_above_hull_meV_per_atom": 100}, "notes_on_the_results": {"notes": ["By their coarse meshes of k-points, the list's energies can be several meV off.", "The polarisation is averaged over about 0.1 eV, and is negative since it favours the minority spin.", "Another structure of this formula, one built by analogy with a form of FeRh₂Zn, in space group Fm-3m, lies 12 meV per atom below the crystal.", "This is the lowest state found from 11 collinear starts. The list's distances and energies, per Fe or Co atom, are from rougher runs with fewer k-points, on the structure relaxed from parallel spins. With the two compared states relaxed and with the full k-points, the best other state lies 108 meV per Fe or Co atom higher. The list leaves out further states, from +220 up."]}}